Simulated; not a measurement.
{"formula": "Sc5Ni2Pd", "space_group": "I4/mcm", "property": "orbital make-up of the electronic states", "method": {"name": "r²SCAN, with Löwdin's projections of the states", "program": "our DFT code", "known_error": "In our tests on 61 crystals, our DFT code and VASP agreed within 0.05 eV on a centre and 1 point on a share nine times in ten, but another choice of orbitals often changes a share by 10 to 60% of itself, and typically moves a centre by 0.1 eV, or by 0.3 for an early metal's d and 0.7 for a metal's p."}, "notes": ["Our DFT code projects the states on free atoms' orbitals, made orthogonal by Löwdin's method, and our own script averages over energy, so counts and shares are approximate.", "A shell's centre is the mean energy of the middle 80% of its filled states, over all its element's atoms, and its marks are the means around their 10% and 90% points. Its count includes its share of the bonds, so a formally empty shell has one too.", "Energies are from the Fermi level, and states are counted down to −12 eV, or −17 for Sc 3d. A shell may have gaps between its marks, so its centre is a mean and needn't be a level. Weight in a distant band can pull a mark far out, and the centre too.", "Densities of states are of both spins, and are converged to about 5%, except beside narrow peaks and in dips. Those at the Fermi level are averaged over about 0.1 eV, so beside a steep edge they take in its tail.", "The rest of the states lies in shells that aren't named, such as most elements' outer s, or in no orbital, as between the atoms. Most metals' empty p shells aren't projected on, so their neighbours' counts and shares take in part of that weight.", "The d shell of Sc is wide enough to take in part of the neighbours' states, so its weight in the filled states and at the Fermi level can be too high."], "structure": {"cell": {"a": 6.964, "c": 12.36}, "sites": [["Sc", "4c", 0, 0, 0], ["Sc", "16l", 0.1628, 0.6628, 0.1415], ["Ni", "8h", 0.3718, 0.8718, 0], ["Pd", "4a", 0, 0, 0.25]], "relaxed_in": "r²SCAN", "starting_structure": "a calculated one from the Alexandria database"}, "values": {"filled_shells": {"Sc 3d": {"electrons_per_atom": 1.8, "centre_eV": -1.8, "lower_mark_eV": -3.7, "upper_mark_eV": -0.2}, "Ni 3d": {"electrons_per_atom": 8.9, "centre_eV": -2.36, "lower_mark_eV": -3.1, "upper_mark_eV": -1.6}, "Pd 4d": {"electrons_per_atom": 9.3, "centre_eV": -3.59, "lower_mark_eV": -3.9, "upper_mark_eV": -2.8}}, "states_at_the_fermi_level_per_eV_per_atom": 0.87, "mean_states_per_eV_per_atom_in_ranges_from_the_fermi_level": {"−1.5 to 0 eV": 0.62, "−0.3 to 0 eV": 0.85, "0 to 0.3 eV": 1.29, "0 to 1.5 eV": 1.38}, "shares_at_the_fermi_level_percent": {"Sc 3d": 72, "Ni 3d": 7, "Pd 4d": 2, "the rest": 19}, "states_at_the_fermi_level_per_eV_per_atom_of_its_element": {"Sc 3d": 1.0, "Ni 3d": 0.23, "Pd 4d": 0.14}}, "ground_state": {"method": "r²SCAN", "program": "our DFT code", "energy_above_hull_meV_per_atom": 24, "magnetic_order": "none"}, "notes_on_the_results": {"notes": ["Within 1.5 eV of the Fermi level the density of states, per eV and atom and averaged over about 0.1 eV, is highest (1.82) at +1.20 eV. Within 1.5 eV of the Fermi level it is lowest (0.41) at −1.35 eV."]}, "run_times": {"this_property": ["Our DFT code, r²SCAN single point with density of states (16 atoms, 6×6×6 k-mesh, 11×11×11 k-mesh for the density of states): 39 s on 16 vCPUs (AMD EPYC)."]}}